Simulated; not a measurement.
{"formula": "Ta6NiRu5", "space_group": "Immm", "property": "orbital make-up of the electronic states", "method": {"name": "r²SCAN, with Löwdin's projections of the states", "program": "our DFT code", "known_error": "In our tests on 61 crystals, our DFT code and VASP agreed within 0.05 eV on a centre and 1 point on a share nine times in ten, but another choice of orbitals often changes a share by 10 to 60% of itself, and typically moves a centre by 0.1 eV, or by 0.3 for an early metal's d and 0.7 for a metal's p."}, "notes": ["Our DFT code projects the states on free atoms' orbitals, made orthogonal by Löwdin's method, and our own script averages over energy, so counts and shares are approximate.", "A shell's centre is the mean energy of the middle 80% of its filled states, over all its element's atoms, and its marks are the means around their 10% and 90% points. Its count includes its share of the bonds, so a formally empty shell has one too.", "Energies are from the Fermi level, and states are counted down to −12 eV, or −17 for Ta 5d. A shell may have gaps between its marks, so its centre is a mean and needn't be a level. Weight in a distant band can pull a mark far out, and the centre too.", "Densities of states are of both spins, and are converged to about 5%, except beside narrow peaks and in dips. Those at the Fermi level are averaged over about 0.1 eV, so beside a steep edge they take in its tail.", "The rest of the states lies in shells that aren't named, such as most elements' outer s, or in no orbital, as between the atoms. Most metals' empty p shells aren't projected on, so their neighbours' counts and shares take in part of that weight.", "These states are calculated without spin–orbit coupling, which would split Ta 5d."], "values": {"filled_shells": {"Ta 5d": {"electrons_per_atom": 3.8, "centre_eV": -3.23, "lower_mark_eV": -5.4, "upper_mark_eV": -0.6}, "Ni 3d": {"electrons_per_atom": 8.8, "centre_eV": -2.25, "lower_mark_eV": -3.8, "upper_mark_eV": -0.8}, "Ru 4d": {"electrons_per_atom": 7.3, "centre_eV": -3.36, "lower_mark_eV": -5.2, "upper_mark_eV": -1.4}}, "states_at_the_fermi_level_per_eV_per_atom": 0.8, "mean_states_per_eV_per_atom_in_ranges_from_the_fermi_level": {"−1.5 to 0 eV": 0.61, "−0.3 to 0 eV": 0.76, "0 to 0.3 eV": 0.82, "0 to 1.5 eV": 0.99}, "shares_at_the_fermi_level_percent": {"Ta 5d": 53, "Ru 4d": 30, "Ni 3d": 7, "the rest": 10}, "states_at_the_fermi_level_per_eV_per_atom_of_its_element": {"Ta 5d": 0.85, "Ni 3d": 0.66, "Ru 4d": 0.57}}, "structure": {"cell": {"a": 4.241, "b": 6.873, "c": 12.761}, "sites": [["Ta", "4g", 0, 0.2504, 0], ["Ta", "8l", 0, 0.2494, 0.3351], ["Ni", "2b", 0, 0.5, 0.5], ["Ru", "2c", 0.5, 0.5, 0], ["Ru", "4i", 0, 0, 0.1589], ["Ru", "4j", 0.5, 0, 0.3284]], "relaxed_in": "r²SCAN", "starting_structure": "a calculated one from the Alexandria database"}, "ground_state": {"method": "r²SCAN", "program": "our DFT code", "energy_above_hull_meV_per_atom": 97, "magnetic_order": "none"}, "notes_on_the_results": {"notes": ["Within 1.5 eV of the Fermi level the density of states, per eV and atom and averaged over about 0.1 eV, is highest (1.17) at +0.85 eV. Within 1.5 eV of the Fermi level it is lowest (0.36) at −1.00 eV."]}, "run_times": {"this_property": ["Our DFT code, r²SCAN single point with density of states (12 atoms, 9×9×9 k-mesh, 16×16×16 k-mesh for the density of states): 41 s on 16 vCPUs (AMD EPYC)."]}}